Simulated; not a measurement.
{"formula": "UCo4B4", "space_group": "P4_2/nmc", "property": "orbital make-up of the electronic states", "method": {"name": "r²SCAN, with Löwdin's projections of the states", "program": "our DFT code", "known_error": "In our tests on 61 crystals, our DFT code and VASP agreed within 0.05 eV on a centre and 1 point on a share nine times in ten, but another choice of orbitals often changes a share by 10 to 60% of itself, and typically moves a centre by 0.1 eV, or by 0.3 for an early metal's d and 0.7 for a metal's p."}, "notes": ["Our DFT code projects the states on free atoms' orbitals, made orthogonal by Löwdin's method, and our own script averages over energy, so counts and shares are approximate.", "A shell's centre is the mean energy of the middle 80% of its filled states, over all its element's atoms, and its marks are the means around their 10% and 90% points. Its count includes its share of the bonds, so a formally empty shell has one too.", "Energies are from the Fermi level, and states are counted down to −12 eV, or −17 for U 6d and B 2p. A shell may have gaps between its marks, so its centre is a mean and needn't be a level. Weight in a distant band can pull a mark far out, and the centre too.", "In reality the 5f states of U are much changed by spin–orbit coupling and by correlation, which are left out, so their figures are only a rough guide.", "Densities of states are of both spins, and are converged to about 5%, except beside narrow peaks and in dips. Those at the Fermi level are averaged over about 0.1 eV, so beside a steep edge they take in its tail.", "The rest of the states lies in shells that aren't named, such as most elements' outer s, or in no orbital, as between the atoms. Most metals' empty p shells aren't projected on, so their neighbours' counts and shares take in part of that weight.", "The d shell of U is wide enough to take in part of the neighbours' states, so its weight in the filled states and at the Fermi level can be too high.", "The remaining notes are on the crystal's structure and ground state.", "r²SCAN puts the magnetic metals Cr, Fe and Co too low in energy beside many of their compounds, so one that has been made can seem unstable, most of all where that element is among its competing phases.", "A partly filled 5f shell has several states in r²SCAN, and a calculation can end in one that is up to 0.1 eV per atom above the lowest, with another gap and another ranking of the magnetic orders. In our tests, r²SCAN's volumes for metals with moments on uranium ran from 4% too small to 7% too large.", "DFT can miss strong correlation in the 5f bands of uranium, so the real states at the Fermi level may be quite different.", "r²SCAN can give a metal moments that are too large, or that the real one lacks, and can choose the wrong order."], "caution": "The crystal's structure or ground state is in some doubt; see the notes after the results.", "values": {"filled_shells": {"U 6d": {"electrons_per_atom": 3.0, "centre_eV": -4.43, "lower_mark_eV": -9.7, "upper_mark_eV": -1.1}, "U 5f": {"electrons_per_atom": 2.8, "centre_eV": -1.21, "lower_mark_eV": -3.9, "upper_mark_eV": -0.2}, "Co 3d": {"electrons_per_atom": 7.8, "centre_eV": -2.67, "lower_mark_eV": -5.2, "upper_mark_eV": -1.0}, "B 2p": {"electrons_per_atom": 2.5, "centre_eV": -4.62, "lower_mark_eV": -8.2, "upper_mark_eV": -1.6}}, "states_at_the_fermi_level_per_eV_per_atom": 0.41, "mean_states_per_eV_per_atom_in_ranges_from_the_fermi_level": {"−1.5 to 0 eV": 0.74, "−0.3 to 0 eV": 0.52, "0 to 0.3 eV": 0.58, "0 to 1.5 eV": 0.98}, "shares_at_the_fermi_level_percent": {"Co 3d": 43, "U 5f": 31, "B 2p": 15, "U 6d": 6, "the rest": 5}, "states_at_the_fermi_level_per_eV_per_atom_of_its_element": {"U 6d": 0.21, "U 5f": 1.15, "Co 3d": 0.4, "B 2p": 0.13}}, "structure": {"origin_choice": 2, "cell": {"a": 5.021, "c": 6.966}, "sites": [["U", "2a", 0.75, 0.25, 0.75], ["Co", "8g", 0.25, 0.5037, 0.6157], ["B", "8g", 0.25, 0.0769, 0.9099]], "relaxed_in": "r²SCAN", "starting_structure": "a measured one from the Crystallography Open Database"}, "ground_state": {"method": "r²SCAN", "program": "our DFT code", "energy_above_hull_meV_per_atom": 18, "magnetic_order": "ferrimagnetic", "kind_of_order_is_decided_in_this_method": false}, "notes_on_the_results": {"notes": ["Within 1.5 eV of the Fermi level the density of states, per eV and atom and averaged over about 0.1 eV, is highest (1.54) at the upper end of that range. Within 1.5 eV of the Fermi level it is lowest (0.41) at −0.05 eV.", "The remaining notes are on the crystal's structure and ground state.", "The ground state's moments on uranium are the spins alone, without the orbital moments that spin–orbit coupling brings. The real moments on uranium, and their order, may be quite different, and in many such metals they vanish.", "The magnetic order is undecided, since the lowest states are too close to rank with confidence.", "In its magnetic order, a distortion strains the crystal by up to 0.7% and shifts atoms by up to 0.10 Å, which is averaged out in the structure that is given.", "Spin–orbit coupling takes the ground state's density of states at the Fermi level from 0.41 to 0.52 per eV per atom."]}, "run_times": {"this_property": ["Our DFT code, r²SCAN single point with density of states (18 atoms, 245 k-points, 1,690-point k-mesh for the density of states, spin-polarised): 6.6 min on 16 vCPUs (AMD EPYC)."]}}